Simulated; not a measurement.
{"formula": "HgTe", "space_group": "F-43m", "property": "the elastic constants, and the bulk, shear and Young's moduli", "method": {"name": "small strains, starting from the crystal as relaxed in LDA", "program": "our DFT code", "run_in": "LDA", "as_run": ["Our DFT code strained the relaxed crystal, in LDA."], "in_general": "The cell is strained slightly along each independent direction, its atoms are relaxed, and the elastic constants are read from the stresses, in the ground state's own method and magnetic order. The moduli are Hill's means for a dense polycrystal at 0 K. They say how a perfect crystal gives at first, and nothing of when it yields or breaks. Our DFT code, VASP or ABINIT gives the forces and stresses, and our own scripts fit the constants to them. Outside our DFT code they also relax the atoms, and they correct VASP's stress for its cutoff."}, "notes": ["Our DFT code strained the relaxed crystal, in LDA."], "values": {"bulk_modulus_in_GPa": 47, "shear_modulus_in_GPa": 15, "Young's_modulus_in_GPa": 41}, "structure": {"cell": {"a": 6.434}, "sites": [["Hg", "4a", 0, 0, 0], ["Te", "4c", 0.25, 0.25, 0.25]], "relaxed_in": "LDA", "starting_structure": "a measured one from the Crystallography Open Database"}, "notes_on_the_results": {"notes": ["Elastic constants in GPa (atoms relaxed under strains of about 2%): C₁₁ = 58.6, C₁₂ = 41.8, C₄₄ = 22.6.", "A polycrystal, by Hill's mean: bulk modulus 47.4 GPa, shear modulus 15.2 GPa, Young's modulus 41.2 GPa, Poisson's ratio 0.36."]}, "run_times": {"this_calculation": ["Our DFT code, LDA relaxation in a fixed cell for the elastic constants, 2 runs (2 atoms, 18×18×18 k-mesh, 3 steps): 14 to 62 s each on 16 vCPUs."]}}